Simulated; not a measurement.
{"formula": "C16H19NO2", "space_group": "P2_1", "property": "refractive index and optical absorption", "method": {"name": "r²SCAN+rVV10 by independent particles, moved to HSE06's gap, without excitons, local fields, phonons or spin–orbit coupling", "program": "dft", "known_error": "In our tests on three crystals of molecules or rare-gas atoms the refractive index was 6 to 9% too high, partly because their relaxed cells are denser than the measured ones."}, "notes": ["Local fields, which are strong in a molecule or a molecular ion, would lower the index most along its bonds, and can halve the birefringence, though they hardly changed a carbonate's.", "The onsets rest on HSE06's gap, which is too narrow in such crystals, and leave out excitons, which lower a real edge and so take back much of that error, or reverse it. In our two tests, that gap lay 0.3 and 0.4 eV above the measured edge of absorption.", "Coordinates of k are in the reciprocal axes of the conventional cell.", "The remaining notes are on the crystal's structure and ground state.", "In a crystal of molecules, the gap in r²SCAN+rVV10 was typically 35 to 45% narrower than by G₀W₀ in our tests."], "structure": {"cell": {"a": 11.228, "b": 5.704, "c": 11.412, "beta": 117.45}, "sites": [["C", "2a", 0.0179, 0.0199, 0.1815], ["C", "2a", 0.0032, 0.3035, 0.881], ["C", "2a", 0.0681, 0.5961, 0.7693], ["C", "2a", 0.1092, 0.1627, 0.8923], ["C", "2a", 0.17, 0.5, 0.4566], ["C", "2a", 0.1764, 0.4589, 0.7832], ["C", "2a", 0.195, 0.2394, 0.8432], ["C", "2a", 0.215, 0.2956, 0.5528], ["C", "2a", 0.2725, 0.5483, 0.4311], ["C", "2a", 0.2809, 0.5583, 0.7483], ["C", "2a", 0.3012, 0.1578, 0.5052], ["C", "2a", 0.31, 0.5108, 0.1428], ["C", "2a", 0.3834, 0.3758, 0.5084], ["C", "2a", 0.4001, 0.6418, 0.8758], ["C", "2a", 0.4341, 0.4537, 0.6564], ["C", "2a", 0.4309, 0.8455, 0.2539], ["H", "2a", 0.063, 0.7449, 0.0797], ["H", "2a", 0.0525, 0.7666, 0.7222], ["H", "2a", 0.0791, 0.6024, 0.4256], ["H", "2a", 0.101, 0.129, 0.191], ["H", "2a", 0.1262, -0.0056, 0.9416], ["H", "2a", 0.1385, 0.2007, 0.5668], ["H", "2a", 0.2445, 0.0887, 0.4059], ["H", "2a", 0.2377, 0.7131, 0.6841], ["H", "2a", 0.2495, 0.5088, 0.1949], ["H", "2a", 0.2815, 0.6973, 0.3771], ["H", "2a", 0.2566, 0.6032, 0.0493], ["H", "2a", 0.2792, 0.1327, 0.853], ["H", "2a", 0.333, 0.3328, 0.1271], ["H", "2a", 0.3592, 0.0206, 0.5744], ["H", "2a", 0.3647, 0.7601, 0.9283], ["H", "2a", 0.4508, 0.6436, 0.664], ["H", "2a", 0.4628, 0.3572, 0.4793], ["H", "2a", 0.4489, 0.4926, 0.9402], ["H", "2a", 0.4735, 0.737, 0.8566], ["O", "2a", 0.3258, 0.9504, 0.2185], ["O", "2a", 0.4377, 0.622, 0.223], ["N", "2a", 0.3237, 0.3812, 0.6831]], "relaxed_in": "r²SCAN+rVV10", "starting_structure": "a measured one from the Crystallography Open Database"}, "values": {"refractive_index_at_long_wavelengths": 1.69, "electronic_permittivity": 2.84, "refractive_index_at_589_nm": 1.71, "refractive_index_at_589_nm_by_polarisation": {"nearly perpendicular to the ab plane": 1.63, "along b": 1.72, "at 6° from a": 1.79}, "birefringence_at_long_wavelengths": 0.141, "birefringence_at_589_nm": 0.156, "abbe_number": 36, "onset_of_direct_absorption_at_1_per_μm_eV": 4.96, "onset_above_band_gap_eV": 0.04, "onset_of_direct_absorption_at_10_per_μm_eV": 5.86, "direct_absorption_at_589_nm_per_μm": 0, "efficiency_of_an_ideal_solar_cell_0.5_μm_thick_by_direct_absorption_percent": 0.0}, "ground_state": {"method": "r²SCAN+rVV10", "program": "dft", "energy_above_hull_meV_per_atom": 192, "magnetic_order": "none"}, "notes_on_the_results": {"notes": ["Every transition is moved up by 1.05 eV, which makes the least direct gap 4.92 eV, as in HSE06. That is also its band gap.", "The transition across r²SCAN+rVV10's least direct gap, at the zone-boundary point k = (0, 0, 0.5), is weak: its Kane energy 2|p|²/m is 0.09 eV, as a mean over polarisations. That is summed over the 2 transitions within about 0.03 eV of the lowest. The first transition at that point whose mean Kane energy is 1 eV or more lies 1.14 eV higher.", "Some polarisation reaches 1 per μm at 4.92 eV, and at 5.11 eV all of them do, a spread of 0.19 eV. The first polarisation lies along b and the last at 13° from a, 90° apart. In between, the strongest absorption falls back to 1.4 per μm, at 5.07 eV.", "Up to 12 eV, the mean ε₂, smoothed by 0.1 eV, has peaks of 0.30 at 5.3 eV, 5.4 at 6.2 eV and 1.3 at 8.4 eV.", "The remaining notes are on the crystal's structure and ground state.", "Its volume ends 5% smaller than in the measured structure from which it began. The calculation leaves out thermal and zero-point expansion."]}, "run_times": {"this_property": ["HSE06 single point with band energies (76 atoms, 12 k-points, bands at 7 k-points): 45 s on 32 vCPUs (Intel Xeon).", "r²SCAN+rVV10 single point with independent-particle optics (76 atoms, 32 k-points, 16-point k-mesh for the optics, 268 bands, k·p interpolation between the k-points): 49 s on 16 vCPUs (AMD EPYC).", "r²SCAN+rVV10 single point with independent-particle optics (76 atoms, 32 k-points, 1 k-point for the optics, 109 empty bands): 86 s on 16 vCPUs (Intel Xeon).", "Together these used 60 vCPU-minutes."]}}